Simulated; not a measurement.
{"formula": "La4SnSbSe2", "space_group": "P2/m", "property": "plasma frequency and Fermi velocity", "method": {"name": "r²SCAN+rVV10", "program": "The DFT code and BoltzTraP2 26.3.1", "known_error": "In our tests on 28 metals, its plasma frequencies missed the measured ones by 13% in the median and were mostly too high, most of all in the magnets Fe and FeSn, at 1.7 and 2.6 times the measured."}, "notes": ["BoltzTraP2 interpolated the bands from 605 irreducible k-points. The sums over the Fermi surface are at 300 K, without spin–orbit coupling. The plasma frequency is Drude's, unscreened. All electrons are taken to have one mean free path λ, which isn't calculated. Correlations that make electrons heavier are left out."], "structure": {"cell": {"a": 7.694, "b": 4.502, "c": 7.791, "beta": 109.69}, "sites": [["La", "2m", 0.2565, 0, 0.7543], ["La", "2n", 0.2559, 0.5, 0.2502], ["Sn", "1a", 0, 0, 0], ["Sb", "1f", 0, 0.5, 0.5], ["Se", "1e", 0.5, 0.5, 0], ["Se", "1g", 0.5, 0, 0.5]], "relaxed_in": "r²SCAN+rVV10", "starting_structure": "a calculated one from the Alexandria database"}, "values": {"plasma_frequency_eV": 3.07, "rms_fermi_velocity_1e5_m_per_s": 6.17, "resistivity_times_mean_free_path_1e-16_ohm_m2": 32.2, "lowest_plasma_frequency_eV": 3.05, "highest_plasma_frequency_eV": 3.09, "resistivity_times_mean_free_path_along_best_axis_1e-16_ohm_m2": 31.7, "resistivity_times_mean_free_path_along_worst_axis_1e-16_ohm_m2": 33.2}, "ground_state": {"method": "r²SCAN+rVV10", "program": "dft", "energy_above_hull_meV_per_atom": 15, "magnetic_order": "none"}, "notes_on_the_results": {"notes": ["The plasma frequency is 3.09 eV at 20° from the normal to the bc plane, 3.07 along b and 3.05 at 20° from c, with a root mean square of 3.07. On their own k-mesh, these sums have 0.30 states per eV and atom at the Fermi level.", "The resistivity times λ is 33.2 × 10⁻¹⁶ Ω m² at 15° from [10−1] and 31.7 across that direction, with a harmonic mean of 32.2."]}, "run_times": {"this_property": ["r²SCAN+rVV10 single point with band energies, 5 runs (8 atoms, 180 k-points): from 13 s (bands at 91 k-points) to 31 s (bands at 605 k-points) on 16 vCPUs (AMD EPYC), summing to 1.9 min.", "BoltzTraP2, band interpolation and Boltzmann transport, 3 runs (8 atoms, 3 bands): from 2 s (91 irreducible k-points) to 5 s (605 irreducible k-points) on 4 vCPUs (AMD EPYC), summing to 10 s.", "Together these used 31 vCPU-minutes."]}}